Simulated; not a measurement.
{"formula": "Zr3Ir2AuAl3", "space_group": "P-62m", "property": "relaxed structure and formation energy", "method": {"name": "r²SCAN", "program": "our DFT code", "known_error": "On alloys and other crystals with few anions or none in our tests, it missed measured formation enthalpies by 0.05 eV per atom and volumes by 1.5% on average. Its competing phases and elements may have used any of our builds. Put on one zero, their energies agreed within 0.13 meV per atom in nine of ten, but about one magnetic run in fifty ended in another state."}, "notes": ["A learned potential took the relaxation's first steps, and DFT finished it. No distortion of lower symmetry was looked for, except any that an order of spins or orbitals brings, so the crystal may be unstable against one.", "The values with spin–orbit coupling rest on a further run, with no atom moved. All the others leave it out. In our tests on six compounds, our DFT code and VASP differed by 0.01 eV per atom on average in the coupling's effect on the formation energy.", "The hull is built from a list of measured and predicted phases of these elements, in the same method. Most of those were relaxed by a learned potential and then loosely by DFT, which in a few left the potential's cell as it was.", "In our tests the cohesive energies of 22 transition metals missed by 0.4 eV per atom on average, and a compound carries its elements' errors in proportion.", "The states at the Fermi level are averaged over about 0.1 eV.", "The formation energy is relative to ω-Zr (lower in r²SCAN than its usual form), fcc Ir, fcc Au and fcc Al.", "Our list of phases has no other structure of this formula, so none was compared."], "structure": {"cell": {"a": 7.242, "c": 3.513}, "sites": [["Zr", "3f", 0.4041, 0, 0], ["Ir", "2d", "1/3", "2/3", 0.5], ["Au", "1a", 0, 0, 0], ["Al", "3g", 0.7304, 0, 0.5]], "relaxed_in": "r²SCAN", "before_relaxation": {"source": "a calculated one from the Open Quantum Materials Database", "space_group": "P-62m", "cell": {"a": 7.317, "c": 3.49}, "sites": [["Zr", "3f", 0.4016, 0, 0], ["Ir", "2d", "1/3", "2/3", 0.5], ["Au", "1a", 0, 0, 0], ["Al", "3g", 0.7281, 0, 0.5]]}}, "values": {"formation_energy_eV_per_atom": -0.89, "energy_above_hull_meV_per_atom": 54, "cohesive_energy_eV_per_atom": 5.95, "band_gap_eV": 0.0, "states_at_fermi_level_per_eV_per_atom": 0.33, "unenhanced_sommerfeld_coefficient_mJ_per_K2_per_mol_of_atoms": 0.79, "density_g_per_cm3": 9.74, "volume_Å3_per_atom": 17.73, "magnetic_order": "none", "formation_energy_with_spin_orbit_eV_per_atom": -0.904, "band_gap_with_spin_orbit_eV": 0.0, "states_at_fermi_level_with_spin_orbit_per_eV_per_atom": 0.28, "dimensions_of_bonding": 3, "is_polar": false, "nearest_neighbours_Å": {"Au–Al": 2.63, "Ir–Al": 2.68, "Zr–Ir": 2.82}, "neighbours": {"Zr": "4 Ir at 2.82 Å, 1 Au at 2.93 Å, 6 Al (2 at 2.94 and 4 at 3.12 Å) and 2 Zr at 3.51 Å", "Ir": "3 Al at 2.68 Å and 6 Zr at 2.82 Å", "Au": "6 Al at 2.63 Å and 3 Zr at 2.93 Å", "Al": "2 Au at 2.63 Å, 2 Ir at 2.68 Å and 6 Zr (2 at 2.94 and 4 at 3.12 Å)"}, "shortest_distances_of_other_pairs_Å": {"Al–Al": 3.38, "Ir–Ir": 3.51, "Au–Au": 3.51}, "lowest_mixture_of_other_formulas": [{"formula": "Zr6Ir5Al7", "space_group": "P6_3/mcm", "share_of_atoms": 0.75, "formation_energy_eV_per_atom": -1.01, "structure_is_by_analogy": true}, {"formula": "ZrAu2", "space_group": "I4/mmm", "share_of_atoms": 0.125, "formation_energy_eV_per_atom": -0.637, "structure_is_from": "the Materials Project"}, {"formula": "Zr3IrAu2Al3", "space_group": "P-62m", "share_of_atoms": 0.125, "formation_energy_eV_per_atom": -0.862, "structure_is_from": "OQMD"}], "energy_above_that_mixture_meV_per_atom": 54}, "notes_on_the_results": {"notes": ["No lower state came from starting with parallel or opposed spins. The first, coarse run had moments, which died in the relaxation."]}, "run_times": {"relaxation_and_ground_state": ["The learned potential PET-MAD, first guess at the structure, which DFT may not use (9 atoms): 15 s on 4 vCPUs (AMD EPYC).", "Our DFT code, r²SCAN single point, 10 runs: from 9 s (9 atoms, 250 k-points, light settings) to 24 s (18 atoms, 5×5×5 k-mesh, spin-polarised, light settings) on 4 vCPUs (AMD EPYC), summing to 2.7 min.", "Our DFT code, r²SCAN single point (18 atoms, 180 k-points, spin-polarised, light settings): 24 s on 16 vCPUs (AMD EPYC).", "Our DFT code, r²SCAN relaxation, 2 runs (9 atoms, 275 k-points, spin-polarised, 5 steps): 14 to 15 s each on 16 vCPUs (AMD EPYC).", "Our DFT code, r²SCAN single point with band energies (9 atoms, 396 k-points, bands at 140 k-points): 9 s on 16 vCPUs (AMD EPYC).", "Our DFT code, r²SCAN single point with density of states (9 atoms, 128 k-points, 1,024-point k-mesh for the density of states): 21 s on 4 vCPUs (AMD EPYC).", "Our DFT code, r²SCAN+SOC single point with density of states (9 atoms, 128 k-points, 1,024-point k-mesh for the density of states): 18 s on 16 vCPUs (AMD EPYC).", "Together these used 35 vCPU-minutes."]}}